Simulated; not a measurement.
{"formula": "Ti4V2C3S3", "space_group": "C2/c", "property": "altermagnetism and spin splitting", "method": {"name": "r²SCAN", "program": "dft", "known_error": "Its classing of a given order agreed with a second analysis for all 137 antiferromagnets in our tests, so it is as sure as the calculated order and structure."}, "notes": ["In the calculated order, spins are opposed in all of the V–V pairs at 2.72 Å and in none at 3.51 Å. The real crystal's pattern can be another."], "caution": "The crystal's structure or ground state is in some doubt; see the notes after the results.", "structure": {"cell": {"a": 9.538, "b": 5.508, "c": 11.462, "beta": 106.05}, "sites": [["Ti", "8f", 0.1165, 0.0828, 0.0999], ["Ti", "8f", 0.2164, 0.0831, 0.4], ["V", "8f", 0.0534, 0.4161, 0.9092], ["C", "4c", 0.25, 0.25, 0], ["C", "8f", 0.083, 0.2508, 0.5], ["S", "4e", 0, 0.9072, 0.25], ["S", "8f", 0.1621, 0.4212, 0.2499]], "relaxed_in": "r²SCAN", "starting_structure": "a calculated one from the Open Quantum Materials Database"}, "values": {"is_altermagnet": false, "largest_spin_moment_within_a_sphere_μB": 0.34}, "ground_state": {"method": "r²SCAN", "program": "dft", "energy_above_hull_meV_per_atom": 36, "magnetic_order": "antiferromagnetic", "kind_of_order_is_decided_in_this_method": false}, "notes_on_the_results": {"notes": ["It isn't an altermagnet, since an inversion takes one spin's atoms to the other's, which makes the two spins' bands the same at every k-point. None of the orders that were searched is one.", "The remaining notes are on the crystal's structure and ground state.", "The magnetic order is undecided, since the lowest states are too close to rank with confidence. Only some starts reach its moments, and DFT often gives such a metal moments that the real one lacks, so this one's may not be real."]}}